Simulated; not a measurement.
{"formula": "Cu2SiTe3", "space_group": "Cc", "property": "Raman spectrum", "method": {"name": "harmonic modes at Γ, from force constants by displacements in r²SCAN+rVV10, and Born charges and Raman tensors by perturbation theory in r²SCAN, with Placzek's formula for a powder's areas at 532 nm and 300 K, off resonance", "program": "The DFT code, with our own scripts for the modes, their symmetries and their areas", "known_error": "In our tests on 40 insulators, half of 110 measured Raman lines were met within 1.4%, and nine in ten within 7%."}, "notes": ["Strongest means of largest area. Widths aren't calculated, and a narrow line may stand taller.", "Only a few kinds of bond are examined in naming a mode's motion, so it may also stretch others.", "Copper's filled 3d levels lie too high in r²SCAN, which often makes the gap far too narrow, so the electrons' response may be several times too large.", "Stability away from Γ wasn't calculated.", "The values leave out spin–orbit coupling.", "The remaining notes are on the crystal's structure and ground state.", "The ground state's two gaps alone don't show whether spin–orbit coupling has inverted the bands.", "r²SCAN+rVV10 puts Cu's and Ag's filled d levels too high, so such a compound's gap is typically 0.6 to 1.1 eV too narrow, and can close.", "With spin–orbit coupling a gap in r²SCAN+rVV10 is usually too narrow, unless the bands are inverted, so it needn't be nearer the real one than the gap without."], "caution": "Some of these results are doubtful; see the notes after them.", "values": {"lines_allowed_by_symmetry": 33, "strongest_line_cm-1": null, "strongest_line_percent_of_area": null, "strongest_line_efficiency_1e-9_per_cm_per_sr": null, "total_efficiency_1e-9_per_cm_per_sr": null, "lines": [{"frequency_cm-1": 44, "symmetry": "A″", "area_percent_of_strongest": null, "kinetic_energy_and_motion": "Te 63%, Cu 34%"}, {"frequency_cm-1": 45, "symmetry": "A′", "area_percent_of_strongest": null, "kinetic_energy_and_motion": "Te 65%, Cu 32%"}, {"frequency_cm-1": 51, "symmetry": "A′", "area_percent_of_strongest": null, "kinetic_energy_and_motion": "Te 60%, Cu 39%"}, {"frequency_cm-1": 60, "symmetry": "A″", "area_percent_of_strongest": null, "kinetic_energy_and_motion": "Te 60%, Cu 38%"}, {"frequency_cm-1": 69, "symmetry": "A″", "area_percent_of_strongest": null, "kinetic_energy_and_motion": "Te 62%, Cu 33%"}, {"frequency_cm-1": 70, "symmetry": "A′", "area_percent_of_strongest": null, "kinetic_energy_and_motion": "Te 66%, Cu 29%"}, {"frequency_cm-1": 84, "symmetry": "A′", "area_percent_of_strongest": null, "kinetic_energy_and_motion": "Te 58%, Cu 36%"}, {"frequency_cm-1": 87, "symmetry": "A″", "area_percent_of_strongest": null, "kinetic_energy_and_motion": "Te 63%, Cu 31%"}, {"frequency_cm-1": 90, "symmetry": "A″", "area_percent_of_strongest": null, "kinetic_energy_and_motion": "Te 62%, Cu 32%"}, {"frequency_cm-1": 94, "symmetry": "A′", "area_percent_of_strongest": null, "kinetic_energy_and_motion": "Te 69%, Cu 23%"}, {"frequency_cm-1": 130, "symmetry": "A″", "area_percent_of_strongest": null, "kinetic_energy_and_motion": "Te 78%, Cu 21%"}, {"frequency_cm-1": 130, "symmetry": "A′", "area_percent_of_strongest": null, "kinetic_energy_and_motion": "Te 85%"}, {"frequency_cm-1": 136, "symmetry": "A″", "area_percent_of_strongest": null, "kinetic_energy_and_motion": "Te 76%, Cu 23%"}, {"frequency_cm-1": 137, "symmetry": "A′", "area_percent_of_strongest": null, "kinetic_energy_and_motion": "Cu 52%, Te 46%; stretches Cu–Te"}, {"frequency_cm-1": 142, "symmetry": "A″", "area_percent_of_strongest": null, "kinetic_energy_and_motion": "Te 76%, Cu 23%"}, {"frequency_cm-1": 147, "symmetry": "A′", "area_percent_of_strongest": null, "kinetic_energy_and_motion": "Te 76%, Cu 24%"}, {"frequency_cm-1": 153, "symmetry": "A″", "area_percent_of_strongest": null, "kinetic_energy_and_motion": "Cu 59%, Te 41%; stretches Cu–Te"}, {"frequency_cm-1": 158, "symmetry": "A′", "area_percent_of_strongest": null, "kinetic_energy_and_motion": "Cu 77%, Te 22%; stretches Cu–Te"}, {"frequency_cm-1": 159, "symmetry": "A″", "area_percent_of_strongest": null, "kinetic_energy_and_motion": "Cu 62%, Te 37%; stretches Cu–Te"}, {"frequency_cm-1": 170, "symmetry": "A″", "area_percent_of_strongest": null, "kinetic_energy_and_motion": "Cu 60%, Te 40%; stretches Cu–Te"}, {"frequency_cm-1": 172, "symmetry": "A′", "area_percent_of_strongest": null, "kinetic_energy_and_motion": "Cu 52%, Te 48%; stretches Cu–Te"}, {"frequency_cm-1": 176, "symmetry": "A″", "area_percent_of_strongest": null, "kinetic_energy_and_motion": "Cu 53%, Te 47%; stretches Cu–Te"}, {"frequency_cm-1": 181, "symmetry": "A′", "area_percent_of_strongest": null, "kinetic_energy_and_motion": "Cu 60%, Te 40%; stretches Cu–Te"}, {"frequency_cm-1": 187, "symmetry": "A″", "area_percent_of_strongest": null, "kinetic_energy_and_motion": "Cu 53%, Te 47%; stretches Cu–Te"}, {"frequency_cm-1": 187, "symmetry": "A″", "area_percent_of_strongest": null, "kinetic_energy_and_motion": "Cu 54%, Te 46%; stretches Cu–Te"}, {"frequency_cm-1": 187, "symmetry": "A′", "area_percent_of_strongest": null, "kinetic_energy_and_motion": "Cu 60%, Te 40%; stretches Cu–Te"}, {"frequency_cm-1": 189, "symmetry": "A′", "area_percent_of_strongest": null, "kinetic_energy_and_motion": "Cu 54%, Te 46%; stretches Cu–Te"}, {"frequency_cm-1": 272, "symmetry": "A′", "area_percent_of_strongest": null, "kinetic_energy_and_motion": "Si 85%; stretches Si–Te"}, {"frequency_cm-1": 305, "symmetry": "A″", "area_percent_of_strongest": null, "kinetic_energy_and_motion": "Si 92%; stretches Si–Te"}, {"frequency_cm-1": 324, "symmetry": "A″", "area_percent_of_strongest": null, "kinetic_energy_and_motion": "Si 89%; stretches Si–Te"}, {"frequency_cm-1": 331, "symmetry": "A′", "area_percent_of_strongest": null, "kinetic_energy_and_motion": "Si 89%; stretches Si–Te"}, {"frequency_cm-1": 358, "symmetry": "A″", "area_percent_of_strongest": null, "kinetic_energy_and_motion": "Si 89%; stretches Si–Te"}, {"frequency_cm-1": 359, "symmetry": "A′", "area_percent_of_strongest": null, "kinetic_energy_and_motion": "Si 89%; stretches Si–Te"}], "optical_modes_by_where_symmetry_allows_them": {"Raman and infrared": "16A′ + 17A″"}, "mean_electronic_permittivity": 14.43}, "structure": {"cell": {"a": 7.191, "b": 12.532, "c": 7.208, "beta": 108.97}, "sites": [["Cu", "4a", 0, 0.0851, 0], ["Cu", "4a", 0.0127, 0.2534, 0.5045], ["Si", "4a", 0.0219, 0.415, 0.0201], ["Te", "4a", 0.3799, 0.084, 0.1345], ["Te", "4a", 0.3858, 0.2481, 0.6329], ["Te", "4a", 0.391, 0.4151, 0.1265]], "relaxed_in": "r²SCAN+rVV10", "starting_structure": "a calculated one from the Materials Project"}, "ground_state": {"method": "r²SCAN+rVV10", "program": "dft", "energy_above_hull_meV_per_atom": 21, "magnetic_order": "none"}, "notes_on_the_results": {"notes": ["In r²SCAN+rVV10 the least direct gap is only 0.52 eV, under our limit of 0.7 eV, below which a response of third order depends strongly on the gap, and may not be converged. So the lines' areas are unsettled, and nothing that rests on them counts as a value.", "Its lines under 50 cm⁻¹ aren't counted among the strongest, in the shares or in the efficiencies. They lie close to the laser's own line, and their areas go nearly as the inverse square of an unsure frequency. As calculated, and in percent of the strongest line above 50 cm⁻¹, those areas are under 1 at 44 and 5 at 45 cm⁻¹.", "By the unsettled areas, the line of largest area above 50 cm⁻¹, at 147 cm⁻¹ and of symmetry A′, has an efficiency of 61290 × 10⁻⁹ per cm and steradian, and 27% of the area of all the transverse lines above 50 cm⁻¹. Together, they have 228269 × 10⁻⁹ per cm and steradian.", "In the vibration at 147 cm⁻¹, with the largest move of an atom taken as 0.1 Å, the first-order changes of length include +0.04 to +0.06 Å for Si–Te (2.51 to 2.63 Å long, and changing most at 2.60) and −0.16 to +0.04 Å for Cu–Te (2.53 to 2.59 Å long, and changing most at 2.59).", "For the three strongest lines above 50 cm⁻¹ by the unsettled areas, the sites with at least 15% of the kinetic energy are: Te1 (51%) and Te3 (19%) in the A′ line at 147 cm⁻¹; Te1 (36%), Te3 (26%) and Cu1 (18%) in the A′ line at 70 cm⁻¹; Si (89%) in the A′ line at 331 cm⁻¹. An element's sites are numbered in the structure's order.", "With a least direct gap of only 0.52 eV in r²SCAN+rVV10, the Raman strengths are rough, and in our test a gap of 1.2 eV gave ZnO the wrong strongest line. They grow fast as a gap narrows, so any error in the gap shows in them, and a laser of 2.33 eV that is near the real gap, or above it, gives other strengths, by resonance.", "Polar modes are given at their transverse frequencies, with only the Raman area that is scattered within about 15 cm⁻¹ of those. Their longitudinal and oblique waves scatter at other frequencies, up to 366 cm⁻¹, and are left out of the lines, the total and the shares.", "The remaining notes are on the crystal's structure and ground state.", "Only estimates put some other structures of this formula higher, so one may still be lower. They rest on stored DFT results in the DFT code's r²SCAN, shifted by a fit to the scale of the DFT code's r²SCAN+rVV10. Only the shift depends on structures that a learned potential relaxed."]}, "run_times": {"this_property": ["r²SCAN+rVV10 finite-difference Γ-point phonons with their ground state (12 atoms, 135 k-points): 18 s on one H100 GPU.", "r²SCAN DFPT permittivity and Born charges with their ground state (12 atoms, 135 k-points, further k-points of its own for the field's response): 14 min on 4 vCPUs (Intel Xeon 6975P-C).", "r²SCAN DFPT Raman tensors and χ⁽²⁾ with their ground state (12 atoms, 4×4×4 k-mesh, 360-point k-mesh for the density and further k-points of its own for the field's response): 1.8 h on 16 vCPUs (Intel Xeon).", "Together these used 30 vCPU-hours and 18 s of an H100."]}}